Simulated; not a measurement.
{"formula": "Ni15Cu4Ga", "space_group": "P4/mmm", "property": "orbital make-up of the electronic states", "method": {"name": "r²SCAN, with Löwdin's projections of the states", "program": "our DFT code", "known_error": "In our tests on 61 crystals, our DFT code and VASP agreed within 0.05 eV on a centre and 1 point on a share nine times in ten, but another choice of orbitals often changes a share by 10 to 60% of itself, and typically moves a centre by 0.1 eV, or by 0.3 for an early metal's d and 0.7 for a metal's p."}, "notes": ["Our DFT code projects the states on free atoms' orbitals, made orthogonal by Löwdin's method, and our own script averages over energy, so counts and shares are approximate.", "A shell's centre is the mean energy of the middle 80% of its filled states, over all its element's atoms, and its marks are the means around their 10% and 90% points. Its count includes its share of the bonds, so a formally empty shell has one too.", "Energies are from the Fermi level, and states are counted down to −12 eV, or −17 for Ga 4s and Ga 4p. A shell may have gaps between its marks, so its centre is a mean and needn't be a level. Weight in a distant band can pull a mark far out, and the centre too.", "Densities of states are of both spins, and are converged to about 5%, except beside narrow peaks and in dips. Those at the Fermi level are averaged over about 0.1 eV, so beside a steep edge they take in its tail.", "The rest of the states lies in shells that aren't named, such as most elements' outer s, or in no orbital, as between the atoms. Most metals' empty p shells aren't projected on, so their neighbours' counts and shares take in part of that weight.", "The remaining notes are on the crystal's structure and ground state.", "r²SCAN can give a metal moments that are too large, or that the real one lacks, and can choose the wrong order."], "values": {"filled_shells": {"Ni 3d": {"electrons_per_atom": 8.9, "centre_eV": -1.95, "lower_mark_eV": -4.0, "upper_mark_eV": -0.5}, "Cu 3d": {"electrons_per_atom": 9.7, "centre_eV": -3.1, "lower_mark_eV": -4.5, "upper_mark_eV": -1.2}, "Ga 4s": {"electrons_per_atom": 1.3, "centre_eV": -7.75, "lower_mark_eV": -10.0, "upper_mark_eV": -3.2}, "Ga 4p": {"electrons_per_atom": 2.6, "centre_eV": -4.4, "lower_mark_eV": -7.4, "upper_mark_eV": -1.8}}, "states_at_the_fermi_level_per_eV_per_atom": 0.76, "mean_states_per_eV_per_atom_in_ranges_from_the_fermi_level": {"−1.5 to 0 eV": 2.08, "−0.3 to 0 eV": 1.06, "0 to 0.3 eV": 0.71, "0 to 1.5 eV": 0.51}, "shares_at_the_fermi_level_percent": {"Ni 3d": 81, "Cu 3d": 6, "Ga 4p": 1, "Ga 4s": 1, "the rest": 11}, "states_at_the_fermi_level_per_eV_per_atom_of_its_element": {"Ni 3d": 0.82, "Cu 3d": 0.24, "Ga 4s": 0.11, "Ga 4p": 0.17}}, "structure": {"cell": {"a": 3.509, "c": 17.503}, "sites": [["Ni", "1a", 0, 0, 0], ["Ni", "2e", 0, 0.5, 0.5], ["Ni", "2g", 0, 0, 0.2013], ["Ni", "2g", 0, 0, 0.4006], ["Ni", "4i", 0, 0.5, 0.1018], ["Ni", "4i", 0, 0.5, 0.3009], ["Cu", "2h", 0.5, 0.5, 0.2015], ["Cu", "2h", 0.5, 0.5, 0.4003], ["Ga", "1c", 0.5, 0.5, 0]], "relaxed_in": "r²SCAN", "starting_structure": "a calculated one from the Materials Project"}, "ground_state": {"method": "r²SCAN", "program": "our DFT code", "energy_above_hull_meV_per_atom": 47, "magnetic_order": "ferromagnetic"}, "notes_on_the_results": {"notes": ["Within 1.5 eV of the Fermi level the density of states, per eV and atom and averaged over about 0.1 eV, is highest (3.04) at −0.90 eV. Within 1.5 eV of the Fermi level it is lowest (0.24) at the upper end of that range."]}, "run_times": {"this_property": ["Our DFT code, r²SCAN single point with density of states (20 atoms, 300 k-points, 1,444-point k-mesh for the density of states, spin-polarised): 89 s on 16 vCPUs (AMD EPYC)."]}}